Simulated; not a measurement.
{"formula": "HgCdTe2", "space_group": "P-4m2", "property": "self-trapping of a carrier as a small polaron", "of": {"carrier": "electron"}, "method": {"name": "r²SCAN+rVV10 supercell at one k-point, searched from several distortions in PBEsol, with the carrier's self-interaction avoided by taking its energy from an orbital of the distorted, neutral cell and its forces from a run with a twentieth of it", "program": "VASP 6.6.1, with our DFT code for the permittivities", "known_error": "In 34 cases in oxides and halides, of which only three were free holes, it agreed with measurement on whether a carrier traps itself."}, "notes": ["A starting distortion around a single atom was calculated for Hg, and for no other element.", "The values leave out spin–orbit coupling.", "The remaining notes are on the crystal's structure and ground state.", "The ground state's two gaps alone don't show whether spin–orbit coupling has inverted the bands.", "With spin–orbit coupling a gap in r²SCAN+rVV10 is usually too narrow, unless the bands are inverted, so it needn't be nearer the real one than the gap without."], "caution": "Some of these results are doubtful; see the notes after them.", "structure": {"cell": {"a": 4.615, "c": 6.511}, "sites": [["Hg", "1a", 0, 0, 0], ["Cd", "1c", 0.5, 0.5, 0.5], ["Te", "2g", 0, 0.5, 0.2511]], "relaxed_in": "r²SCAN+rVV10", "starting_structure": "an ordered model of a disordered alloy, made by putting other elements into a structure from the Materials Project or the Crystallography Open Database and relaxing it with the learned potential PET-OMat"}, "values": {"trapping_energy_eV": 0.0}, "ground_state": {"method": "r²SCAN+rVV10", "program": "our DFT code", "energy_above_hull_meV_per_atom": 5, "magnetic_order": "none"}, "notes_on_the_results": {"notes": ["The supercell has 48 atoms, and its images lie 12.2 Å apart. In that cell, at one mean-value k-point, away from Γ, VASP relaxed one starting distortion with PBEsol, in which it never bound the electron, and then that one with r²SCAN+rVV10. In r²SCAN+rVV10, at that k-point, the undistorted cell's lowest empty orbital is 55% on Te, 33% on Hg and 12% on Cd, counting only what lies within spheres about the atoms, which would miss much of it if it is s-like.", "No self-trapped electron was found. From the likeliest starting structure it spread too far to count as localised in both functionals, even when the forces that it exerts on the atoms were artificially increased. So the trapping energy is given as 0. A large polaron, wider than the cell, isn't ruled out.", "Another form of this crystal is 1 meV per atom lower, so this one may be unstable to a distortion that this supercell can't hold.", "The remaining notes are on the crystal's structure and ground state.", "In r²SCAN+rVV10, a gap as narrow as this crystal's is often half the real one, or less."]}, "run_times": {"this_property": ["Our DFT code, r²SCAN single point, 2 runs (4 atoms): 6 s (64 k-points) and 9 s (256 k-points) on 4 vCPUs (AMD EPYC).", "Our DFT code, r²SCAN single point with band energies, 3 runs (4 atoms, 150 k-points): from 7 s (bands at 3 k-points) to 12 s (bands at 90 k-points) on 4 vCPUs (AMD EPYC), summing to 27 s.", "Our DFT code, r²SCAN DFPT Γ-point phonons, permittivity and Born charges with their ground state (4 atoms, 256 k-points, 1,372-point k-mesh for the density and further k-points of its own for the field's response): 25 s on 16 vCPUs (AMD EPYC).", "pydefect, finite-size charge corrections: 3 s on 4 vCPUs (AMD EPYC)."]}}